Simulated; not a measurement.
{"formula": "BaSrNiGa", "space_group": "R3m", "property": "Bader charges", "method": {"name": "r²SCAN+rVV10, with Bader's analysis of the density", "program": "our DFT code", "known_error": "In our tests on over 100 crystals, our DFT code's and VASP's mean charges of an element differed by 0.01 e in the median, and by about 0.3 e at most, in perchlorates, where our DFT code's match a calculation with all the electrons."}, "notes": ["A Bader charge is not an oxidation state: in a salt it's usually smaller, and in an alloy it also counts how the atoms share the space.", "Our own script averages the atoms' charges, and gives any maximum of the density on a bond between two like atoms of a non-metal or metalloid to those atoms.", "Electrons between the atoms, as in an electride, count as an atom's unless the density has a maximum there."], "values": {"mean_charges_e": {"Ba": 0.85, "Sr": 0.83, "Ni": -0.96, "Ga": -0.71}, "mean_basin_volumes_Å3": {"Ba": 41.5, "Sr": 40.3, "Ni": 24.9, "Ga": 27.0}}, "structure": {"cell": {"a": 4.269, "c": 25.416}, "sites": [["Ba", "3a", 0, 0, 0], ["Sr", "3a", 0, 0, 0.1679], ["Ni", "3a", 0, 0, 0.4198], ["Ga", "3a", 0, 0, 0.7541]], "relaxed_in": "r²SCAN+rVV10", "starting_structure": "a calculated one from the Alexandria database"}, "ground_state": {"method": "r²SCAN+rVV10", "program": "our DFT code", "energy_above_hull_meV_per_atom": 61, "magnetic_order": "none"}, "run_times": {"this_property": ["Our DFT code, r²SCAN+rVV10 single point with Bader charges (4 atoms, 2,000 k-points, spin-polarised): 93 s on 16 vCPUs (AMD EPYC)."]}}